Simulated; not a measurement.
{"step": "Mo(CO)* → Mo* + CO*", "face": "Mo₅Si₃(110)", "about": "Part of a network of reactions for the thermal atomic layer deposition of Mo5Si3 on itself. The slab was cut from the crystal at rev-vdW-DF2's lattice (a = 9.661, c = 4.905 Å), and is 6.8 Å thick, with its lowest 39% of atoms held and Si outermost. In rev-vdW-DF2 it had the lowest surface energy of 18 endings of 3 low-index faces that aren't polar, each in its smallest cell, at chemical potentials midway between those of the film's equilibria with its two neighbouring solids. In rev-vdW-DF2's tests of this slab with Cl, CO and an adatom, a finer k-mesh than the energies' moved an energy of adsorption by up to 0.01 eV (0.7%), a wider cell (where the site was the same) by 0.010 eV (0.5%), and more held layers by 0.11 eV (5.8%), where the percentages are of those energies' mean size.", "method": "Plane-wave PAW DFT in our DFT code. rev-vdW-DF2 made the structures and vibrations, from starts that learned potentials proposed, and r²SCAN+rVV10, optB88-vdW and RPBE are single points on those structures. optB88-vdW is close kin to rev-vdW-DF2, so their agreement shows little, and RPBE has no dispersion, so it binds large fragments too weakly. A star marks what is adsorbed. Each fragment is alone in its cell on a clean face, where a film that grows is crowded and rough. Energies are electronic, with no zero-point energy unless they say so. The slab is Mo30Si24, with its lowest 21 atoms held, in a cell of 1.01 nm² by 22.5 Å, with a dipole correction. Its k-mesh is 2×2 shifted for structures and 3×3 for energies, which are extrapolated from a Gaussian smearing of 0.2 eV. Each energy had a search for lower electronic states. rev-vdW-DF2's also tested for a magnet, and the other methods have spin only where it found one. Wavenumbers are with the slab held still, so by the reduced mass the stretch of a bond to one of its atoms is too low, by up to about half where that atom is much the lighter. Reactants and products are each at their lowest found, and apart, from runs that aren't among those timed here. Atoms count as bonded within 1.22 times the sum of their covalent radii plus 0.1 Å, and hollows of different stacking aren't told apart.", "search": "The learned potential PET-MAD began 36 scans and 80 guesses with the bonds half made, and refined the lowest. Another learned potential climbed from 32 copies of the lowest tops. DFT tried 4 of the lowest paths, and a lower one may exist. Moves between sites and conformers are taken to be faster than the step. One calculator jumped between all these structures, which is the likely cause of any warning on its trajectory's energy.", "known_errors": ["Against 15 barriers of small molecules on Ru, Rh, Ir and NiAl, derived from measurements (three are those of functionals that match molecular beams, one of them RPBE), the mean absolute error was 0.41 eV (46% of the mean size) in rev-vdW-DF2, 0.50 (55%) in r²SCAN+rVV10, 0.35 (39%) in optB88-vdW and 0.16 (18%) in RPBE. On average rev-vdW-DF2 put the 7 from the gas 0.56 eV (77%) too low, the 5 splittings on the surface 0.29 eV (31%) too low and the 3 recombinations 0.28 eV (22%) too high. In rev-vdW-DF2, 29 differences between them of over 0.2 eV (0.87 on average) were 58% off, and 86% had the right sign. So rev-vdW-DF2 missed our pass mark (0.2 eV and 25%, with differences under 50% off and 85% right in sign). RPBE met it. Trends between faces are barely tested. No measured case had a halogen, a precursor or a large ligand, or was on Mo or a silicide.", "In all 26 whole reactions that were checked against tabulated enthalpies (of metal halides, carbonyls and RuO₄), all four methods put the way from the gaseous precursor to the film too far uphill, by a mean 1.6 to 1.9 eV a molecule (47% to 57% of the mean size). Their spread doesn't show this error, and how it's shared among the steps is unknown.", "A random 162 steps were searched again on PET-MAD alone, about three times as hard and from another seed. In rev-vdW-DF2 its top was over 0.1 eV lower (about 14% of a typical barrier) in 24, and that much higher in 11. Only 10 of the lower ones were converged saddles that lead to the products, and those were at most 0.5 eV lower.", "As a test of the program alone, VASP made r²SCAN+rVV10 single points on the same structures for 1099 steps of smaller fragments without spin. Its barriers differed from our DFT code's by a mean 0.004 eV (0.6% of their mean size), and by at most 0.03."], "outcome": "The top is a saddle that was converged on DFT's forces, with a negative curvature along its mode. DFT relaxations from its two sides gave the structures before and after it. Those could stop at 0.05 eV/Å, so either may be a shelf and no true minimum.", "top_above_the_reactants_eV": {"r²SCAN+rVV10": 1.61, "optB88-vdW": 1.3, "RPBE": 1.33}, "reaction_energy_eV": {"rev-vdW-DF2": 0.81, "r²SCAN+rVV10": 0.87, "optB88-vdW": 0.74, "RPBE": 0.61, "range": "0.26 eV, 34% of their mean size (0.13 eV without RPBE)", "signs": "agree"}, "rates": {"about": "By transition-state theory, at kT/h over the highest in free energy of the top and the two sides, with no tunnelling, diffusion or count of equivalent paths. Where two fragments meet, a constant is per site, and is to be multiplied by both coverages. The adsorbate's atoms vibrate harmonically on a rigid slab, with imaginary modes and those under 50 cm⁻¹ raised to that, which understates the entropy of what is loosely bound.", "°C": [200, 300, 400], "forward": {"rev-vdW-DF2_zero_point_change_to_the_top_eV": 0.01, "rev-vdW-DF2_prefactor_over_the_top_at_300_°C_per_s": "2.2e+13", "log10_rate_constant_per_s": {"rev-vdW-DF2": [-2.1, 0.7, 2.6], "r²SCAN+rVV10": [-4.0, -0.9, 1.2], "optB88-vdW": [-0.6, 1.8, 3.6], "RPBE": [-0.9, 1.6, 3.4], "range": [3.4, 2.7, 2.4], "range_without_RPBE": [3.4, 2.7, 2.4]}}, "backward": {"rev-vdW-DF2_zero_point_change_to_the_top_eV": -0.01, "rev-vdW-DF2_prefactor_over_the_top_at_300_°C_per_s": "2.9e+12", "log10_rate_constant_per_s": {"rev-vdW-DF2": [5.9, 7.1, 7.9], "r²SCAN+rVV10": [4.6, 5.9, 6.9], "optB88-vdW": [6.5, 7.6, 8.3], "RPBE": [4.9, 6.2, 7.2], "range": [1.9, 1.7, 1.4], "range_without_RPBE": [1.9, 1.7, 1.4]}}}, "in_rev-vdW-DF2": {"apart": {"Mo(CO)*": "Mo to 3 Mo and 3 Si; C to 2 Mo", "Mo*": "Mo to 3 Mo and 3 Si", "CO*": "C to 1 Mo"}, "along_the_path": {"before": {"eV_against_the_top_on_the_structures_mesh": -1.41, "parting_Mo1–C2_Å": 2.25, "bonded": "Mo to 3 Mo and 3 Si; C to 2 Mo"}, "top": {"eV_against_the_top_on_the_structures_mesh": 0.0, "parting_Mo1–C2_Å": 3.97, "bonded": "Mo to 2 Mo and 2 Si; C to 1 Mo"}, "after": {"eV_against_the_top_on_the_structures_mesh": -0.13, "parting_Mo1–C2_Å": 4.24, "bonded": "Mo to 2 Mo and 1 Si; C to 2 Mo"}}, "at_the_top": {"bonds_to_the_slab_Å": {"Mo1–Mo(s)": [2.28, 2.65], "Mo1–Si(s)": [2.4, 2.86], "C2–Mo(s)": [2.0]}, "own_bonds_Å": {"C2–O3": 1.17}, "bader_charge_e": -0.32, "bader_charges_e": {"Mo1": 0.15, "C2": 0.66, "O3": -1.12}, "work_function_eV": {"clean": 4.92, "with_it": 4.71}, "d_band_centre_of_the_bonded_atoms_when_clean_eV": -0.32, "largest_move_of_a_slab_atom_Å": 0.2, "wavenumbers_cm-1": "36i 61 72 156 231 362 417 428 1869"}}, "run_times": ["a search for a fragment's poses with the learned potential PET-MAD (57 atoms): 703 s on 16 vCPUs (Intel Xeon).", "a search for a step's saddles with the learned potential PET-MAD (57 atoms): 1,681 s on 16 vCPUs (AMD EPYC).", "rev-vdW-DF2 search for a saddle and its ends in our DFT code, with the learned potential PET-MAD choosing the steps, 2 runs (57 atoms): 451 to 6,576 s each on 16 vCPUs (Intel Xeon).", "rev-vdW-DF2 relaxation of a slab in our DFT code (54 atoms): 20 s on 16 vCPUs (AMD EPYC).", "rev-vdW-DF2 single point on a slab in our DFT code, with a search for lower electronic states, 3 runs (54 to 57 atoms): 14 to 308 s each on 16 vCPUs (AMD EPYC, Intel Xeon).", "r²SCAN+rVV10 single point on a slab in our DFT code, with a search for lower electronic states, 2 runs (54 to 57 atoms): 104 to 105 s each on 16 vCPUs (AMD EPYC, Intel Xeon).", "optB88-vdW single point on a slab in our DFT code, with a search for lower electronic states, 2 runs (54 to 57 atoms): 19 to 46 s each on 16 vCPUs (AMD EPYC).", "RPBE single point on a slab in our DFT code, with a search for lower electronic states, 2 runs (54 to 57 atoms): 16 to 17 s each on 16 vCPUs (AMD EPYC).", "searches for saddles and their ends with a learned potential, and not DFT (57 atoms): 14 s on one shared H100.", "rev-vdW-DF2 force constants of an adsorbate by finite differences in our DFT code (57 atoms): 220 s on 16 vCPUs (Intel Xeon)."]}